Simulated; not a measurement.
{"formula": "Na2AgPbF6", "space_group": "R3", "property": "optical response and colour of a metal", "method": {"name": "r²SCAN", "program": "dft", "known_error": "In our tests on 21 metals, its reflectance near 633 nm missed the measured one by 4 percentage points in the median, but by 19 to 28 in copper, TiN and AuAl₂, and in an earlier test by 38 in VN."}, "notes": ["The spectrum is that of independent particles, without local fields or spin–orbit coupling. The free electrons' damping isn't calculated, but taken as 0.1 eV. The transitions between bands are smeared by 0.1 eV, and their lifetimes, which would smooth peaks and dips, are left out.", "A reflectance is a flat surface's at normal incidence, and the colour is that of its mirror reflection in daylight. They and ε are means over polarisations. The film is free-standing and has that mean ε, and the sunlight is AM1.5G. The sphere is far smaller than the wavelength, and a value for a range is a mean over photon energy. The dip is the lowest clear local minimum from 390 to 750 nm, and its place is only rough.", "The lowest plasmon is taken as the first energy at which ε₁ rises through zero with an ε₂ under 2, or under 5 if that zero is sharp. The strongest peak of energy loss can lie far higher."], "caution": "The crystal's structure or ground state is in some doubt; see the notes after the results.", "structure": {"cell": {"a": 5.866, "c": 15.359}, "sites": [["Na", "3a", 0, 0, 0], ["Na", "3a", 0, 0, 0.5001], ["Ag", "3a", 0, 0, 0.2097], ["Pb", "3a", 0, 0, 0.711], ["F", "9b", 0.0362, 0.6623, 0.7725], ["F", "9b", 0.0441, 0.3779, 0.2757]], "relaxed_in": "r²SCAN", "starting_structure": "a calculated one from the Alexandria database"}, "values": {"unscreened_plasma_energy_of_free_electrons_eV": 1.78, "least_unscreened_plasma_energy_over_polarisations_eV": 1.7, "polarisation_of_plasmon_and_onset": "along c", "lowest_plasmon_eV": 1.33, "interband_onset_eV": 0.43, "width_of_clear_window_above_plasmon_eV": 0.23, "reflectance_percent": {"450 nm": 4, "550 nm": 1, "633 nm": 1, "650 nm": 3}, "permittivity_at_633_nm": {"ε1": 0.83, "ε2": 0.21}, "dip_in_reflectance": {"wavelength_nm": 610, "reflectance_percent": 0}, "interband_ε2": {"0.5 eV": 3.2, "0.75 eV": 9.2, "1 eV": 0.39, "1.25 eV": 0.11, "1.5 eV": 0.55, "2 eV": 0.12, "3 eV": 0.03, "5 eV": 1.9}, "colour_CIELAB": {"L*": 12, "a*": 5, "b*": -20, "C*": 20}, "sunlight_absorbed_by_an_opaque_piece_percent": 78, "daylight_through_a_10_nm_film_percent": 99, "width_of_hyperbolic_range_eV": 0.0, "absorption_of_a_small_sphere_in_water_um2_per_um3": {"400 to 700 nm": 1.5, "700 to 1350 nm": 19}, "mean_interband_ε2_from_800_to_2500_nm": 3.0}, "ground_state": {"method": "r²SCAN", "program": "dft", "energy_above_hull_meV_per_atom": 65, "magnetic_order": "none"}, "notes_on_the_results": {"notes": ["The free electrons' plasma energy is 1.78 eV (1.7 across c and 1.9 along c). The plasmon is given for light polarised along c, where the crystal conducts best. With the transitions between bands, the lowest plasmon lies at 1.33 eV, where that polarisation's ε₁ rises through zero and ε₂, with the free electrons' part, is 0.19. By axis, the lowest plasmons are: 1.28 eV (a zero at 0.51 eV is too damped) across c and 1.33 eV along c.", "Up to 8 eV, the mean ε₂ of the transitions between bands has local peaks of 11 at 0.7 eV, 1.6 at 1.7 eV, 1.1 at 3.4 eV and 2.2 at 4.9 eV. For light polarised along c, the ε₂ of the transitions between bands first reaches 1 at 0.43 eV. It stays under 1 from the plasmon up to 1.56 eV, which is a clear window of 0.23 eV.", "Between 0.5 and 5 eV, a small sphere of it in water absorbs with its most prominent peak at 1.00 eV, where its cross-section for each volume is 137 μm² per μm³ and ε is −3.5 + 0.60i for the polarisation that absorbs most. The sphere's plasmon needs ε₁ near −3.5 and a small ε₂.", "From 0.51 eV to 0.64 eV, ε₁ is negative for one polarisation and positive for another. But to count as hyperbolic it has to be larger in size than ε₂ in both, and no such range is 0.05 eV wide. Within that stretch it comes nearest at 0.56 eV, where ε is 1.8 + 7.7i across c and −2.2 + 9.4i along c.", "The remaining notes are on the crystal's structure and ground state.", "In our runs, under 1% of the halogen-rich crystals that began from a measured structure were metals without moments. So the real crystal may distort, split its valences or take moments, and have a gap, though HSE06 seldom opened one in such a metal's own structure."]}, "run_times": {"this_property": ["r²SCAN single point with independent-particle optics (10 atoms, 432 k-points, 94 bands, k·p interpolation between the k-points): 41 s on 4 vCPUs (AMD EPYC)."]}}